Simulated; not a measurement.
{"formula": "Ca2Co(CN)2", "space_group": "Ibam", "property": "magnetic ground state among collinear orders", "method": {"name": "r²SCAN", "program": "dft", "known_error": "On metals of V to Ni other than oxides and halides in our tests, it told rightly whether a magnet has a net moment or is an antiferromagnet in 82 of 96, made strong magnets' net moments 14% too large on average, and gave moments to 13 of 22 that have no magnetic order. Its competing phases and elements may have used any of our builds. Put on one zero, their energies agreed within 0.13 meV per atom in nine of ten, but about one magnetic run in fifty ended in another state."}, "notes": ["The moments are spins alone, and a site's is that within a sphere whose radius is about 0.4 of its atom's shortest bond.", "Moments that are too large can reverse the polarisation's sign, as they do in iron.", "In our tests r²SCAN made most magnetic metals' net moments too large, a few by over half. A weak moment can be several times too large, and even a large one may not be real.", "Without a U, r²SCAN can turn an insulating salt or complex with moments into a metal.", "r²SCAN puts the magnetic metals Cr, Fe and Co too low in energy beside many of their compounds, so this crystal's energy above the hull may be too high."], "caution": "Some of these results are doubtful; see the notes after them.", "values": {"magnetic_order": "ferromagnetic", "kind_of_order_is_decided_in_this_method": false, "net_moment_μB_per_formula_unit": 0.29, "magnetisation_T": 0.038, "site_moments_μB": {"Co": [0.41, 0.09]}, "spin_polarisation_at_fermi_level_percent": -14, "list_of_orders": [{"order": "parallel spins", "energy_meV_per_magnetic_atom": -3.0}, {"order": "no moments", "energy_meV_per_magnetic_atom": -0.1}, {"order": "parallel spins (0.5 μB on Co)", "energy_meV_per_magnetic_atom": 0}, {"order": "spins opposed in all of the Co–Co pairs at 6.10 Å (0.4 μB on Co)", "energy_meV_per_magnetic_atom": 7.2}]}, "structure": {"cell": {"a": 7.292, "b": 9.79, "c": 4.904}, "sites": [["Ca", "8j", 0.1594, 0.3512, 0], ["Co", "4a", 0, 0, 0.25], ["C", "8j", 0.1701, 0.0761, 0], ["N", "8j", 0.1655, 0.6245, 0]], "relaxed_in": "r²SCAN", "starting_structure": "a calculated one, made by putting other elements into a structure from the Materials Project or the Crystallography Open Database and relaxing it with the learned potential PET-OMat"}, "ground_state": {"method": "r²SCAN", "program": "dft", "energy_above_hull_meV_per_atom": 9}, "notes_on_the_results": {"notes": ["By their coarse meshes of k-points, the list's energies can be several meV off.", "The polarisation is averaged over about 0.1 eV, and is negative since it favours the minority spin.", "The magnetic order is undecided, since the lowest states are too close to rank with confidence. The values are for one of them. DFT often gives a metal weak moments that the real one lacks, so this one's may not be real.", "This is the lowest state found from nine collinear starts. The list's distances and energies, per magnetic atom, are from rougher runs with fewer k-points, on the structure relaxed from parallel spins. With the two compared states relaxed and with the full k-points, the best other state lies 2.3 meV per magnetic atom higher. The atoms that count as magnetic here are half of the Co."]}}